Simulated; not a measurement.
{"formula": "La4SiPSe2", "space_group": "P2/m", "property": "orbital make-up of the electronic states", "method": {"name": "r²SCAN+rVV10, with Löwdin's projections of the states", "program": "our DFT code", "known_error": "In our tests on 61 crystals, our DFT code and VASP agreed within 0.05 eV on a centre and 1 point on a share nine times in ten, but another choice of orbitals often changes a share by 10 to 60% of itself, and typically moves a centre by 0.1 eV, or by 0.3 for an early metal's d and 0.7 for a metal's p."}, "notes": ["Our DFT code projects the states on free atoms' orbitals, made orthogonal by Löwdin's method, and our own script averages over energy, so counts and shares are approximate.", "A shell's centre is the mean energy of the middle 80% of its filled states, over all its element's atoms, and its marks are the means around their 10% and 90% points. Its count includes its share of the bonds, so a formally empty shell has one too.", "Energies are from the Fermi level, and states are counted down to −12 eV, or −17 for La 5d, Si 3p, P 3p and Se 4p. A shell may have gaps between its marks, so its centre is a mean and needn't be a level. Weight in a distant band can pull a mark far out, and the centre too.", "Densities of states are of both spins, and are converged to about 5%, except beside narrow peaks and in dips. Those at the Fermi level are averaged over about 0.1 eV, so beside a steep edge they take in its tail.", "The rest of the states lies in shells that aren't named, such as most elements' outer s, or in no orbital, as between the atoms. Most metals' empty p shells aren't projected on, so their neighbours' counts and shares take in part of that weight.", "The d shell of La is wide enough to take in part of the neighbours' states, so its weight in the filled states and at the Fermi level can be too high.", "The f shell of La is empty in the free atom, so its count is mixed in from other states, and its weight in the filled states and at the Fermi level depends much on the projection.", "These states are calculated without spin–orbit coupling, which would split Se 4p."], "structure": {"cell": {"a": 7.485, "b": 4.323, "c": 7.532, "beta": 109.4}, "sites": [["La", "2m", 0.2551, 0, 0.7647], ["La", "2n", 0.2471, 0.5, 0.2384], ["Si", "1a", 0, 0, 0], ["P", "1e", 0.5, 0.5, 0], ["Se", "1f", 0, 0.5, 0.5], ["Se", "1g", 0.5, 0, 0.5]], "relaxed_in": "r²SCAN+rVV10", "starting_structure": "a calculated one from the Alexandria database"}, "values": {"filled_shells": {"La 5d": {"electrons_per_atom": 2.0, "centre_eV": null, "lower_mark_eV": null, "upper_mark_eV": -0.7}, "La 4f": {"electrons_per_atom": 0.2, "centre_eV": -2.1, "lower_mark_eV": -4.4, "upper_mark_eV": -0.5}, "Si 3p": {"electrons_per_atom": 3.0, "centre_eV": -1.26, "lower_mark_eV": -1.9, "upper_mark_eV": -0.9}, "P 3p": {"electrons_per_atom": 3.8, "centre_eV": -2.44, "lower_mark_eV": -3.1, "upper_mark_eV": -2.1}, "Se 4p": {"electrons_per_atom": 4.5, "centre_eV": -3.93, "lower_mark_eV": -4.5, "upper_mark_eV": -3.1}}, "states_at_the_fermi_level_per_eV_per_atom": 0.27, "mean_states_per_eV_per_atom_in_ranges_from_the_fermi_level": {"−1.5 to 0 eV": 0.54, "−0.3 to 0 eV": 0.24, "0 to 0.3 eV": 0.37, "0 to 1.5 eV": 0.62}, "shares_at_the_fermi_level_percent": {"La 5d": 73, "La 4f": 10, "Si 3p": 6, "Se 4p": 4, "P 3p": 2, "the rest": 4}, "states_at_the_fermi_level_per_eV_per_atom_of_its_element": {"La 5d": 0.4, "La 4f": 0.056, "Si 3p": 0.14, "P 3p": 0.048, "Se 4p": 0.048}}, "ground_state": {"method": "r²SCAN+rVV10", "program": "our DFT code", "energy_above_hull_meV_per_atom": 11, "magnetic_order": "none"}, "notes_on_the_results": {"notes": ["Part of La 5d lies far down, among the s bands, which pull its lower mark down to −7.8 eV, and can pull its centre too, which comes out at −2.75 eV, so neither is given as a value.", "Within 1.5 eV of the Fermi level the density of states, per eV and atom and averaged over about 0.1 eV, is highest (1.50) at −1.25 eV. It stays above half of that from −1.48 to −1.02 eV. Within 1.5 eV of the Fermi level it is lowest (0.093) at −0.65 eV."]}, "run_times": {"this_property": ["Our DFT code, r²SCAN+rVV10 single point with density of states (8 atoms, 200 k-points, 1,500-point k-mesh for the density of states): 36 s on 16 vCPUs (AMD EPYC)."]}}